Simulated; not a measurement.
{"material": "amorphous Lu₀.₇Y₀.₃O₁.₅ on GaN", "family": "amorphous insulators on GaN and silicon carbide", "design": {"channel": "GaN", "host": "Lu", "guest": "Y", "share": 0.3, "nitrogen": 0}, "what": "one periodic stack of amorphous Lu₀.₇Y₀.₃O₁.₅ and GaN(0001), with two interfaces", "formula": "Ga120Lu28Y12H18N120O69", "method": "Quenched from the melt with the learned potential PET-MAD, and partly relaxed in r²SCAN with the channel's inner planes held. The barriers use this stack's line-up, HSE06 edges for the channel, and dielectric-dependent PBE0 edges for the vibrating glass. The channel is two mirrored halves, whose backs are capped with hydrogen and face each other across a gap.", "check_against_measurements": {"summary": "Barriers for holes were compared with 18 photoemission values from three groups, mostly of simple oxides on GaN. A change of insulator within one group's values was 0.63 eV off, against 1.03 eV for predicting no change, but among the metal oxides alone it was hardly better than predicting no change. Barriers for electrons failed the same check (1.6 eV off, no better than no change), and oxynitrides, the interface's own dipole and the other properties are unchecked.", "properties": {"barrier for holes": {"bar": "missed, with an error in a change of 0.63 eV, where 0.5 was allowed and predicting no change gives 1.03", "least_change_taken_as_resolved": "0.65 eV"}}, "failed": {"barrier for electrons": "an error in a change of 1.63 eV, against a bar of 0.50 and 1.60 for predicting no change"}}, "known_limit": "Against 12 measured cases on GaN and SiC, ten of this method's conduction edges were within about 0.8 eV, as often high as low. MgO's was about 3 eV too low, and that of an oxide of Al and Ti 1.5 eV too high. So a change in the barrier for electrons between insulators was no better than predicting none.", "caveats": ["By our own rule, a cell is partly crystallised if its cations' strongest Bragg peak is over half a perfect crystal's. Glassy ones have 0.15 to 0.4 of it, and some lie between.", "The hybrid's gaps of these glasses can miss those of real films by about 2 eV either way. Silica's is 9.9 eV against a measured 8.9 (Afanas'ev and Stesmans, 2000), and MgO's barriers on GaN are 2.3 eV for holes and 0.1 for electrons, against a measured 1.2 and 2.8 (Supardan and colleagues, 2019)."], "quench_ps": 13.8, "partly_crystallised": false, "strongest_bragg_peak_of_the_cations": 0.351, "barriers_ev": {"electrons": 1.346, "holes": 1.252}, "r2scan_gap_at_one_k_point_ev": 2.001, "largest_force_left_ev_angstrom": 0.057, "structure_from_learned_potential": {"lattice_angstrom": [[9.567, 5.524, 0.0], [-9.567, 5.524, 0.0], [0.0, 0.0, 45.236]], "sites_fractional": [["Ga", 0.997, 0.5051, 0.618], ["Ga", 0.1615, 0.8354, 0.6203], ["Ga", 0.9941, 0.9994, 0.6202], ["Ga", 0.1656, 0.3335, 0.6186], ["Ga", 0.327, 0.6709, 0.6197], ["Ga", 0.3312, 0.1701, 0.6229], ["Ga", 0.4928, 0.5022, 0.6204], ["Ga", 0.6605, 0.8352, 0.6207], ["Ga", 0.5008, 0.0021, 0.6214], ["Ga", 0.6691, 0.3263, 0.6202], ["Ga", 0.8236, 0.6664, 0.6198], ["Ga", 0.8409, 0.1718, 0.6191], ["N", 0.1632, 0.6719, 0.6051], ["N", 0.3325, 0.0034, 0.6078], ["N", 0.1642, 0.1647, 0.606], ["N", 0.3305, 0.5044, 0.6056], ["N", 0.496, 0.8357, 0.6059], ["N", 0.5007, 0.3351, 0.6082], ["N", 0.6591, 0.6676, 0.6059], ["N", 0.829, 0.9995, 0.6059], ["N", 0.6679, 0.163, 0.6057], ["N", 0.8268, 0.5, 0.6058], ["N", 0.9939, 0.8314, 0.6061], ["N", 0.0019, 0.3398, 0.6047], ["Ga", 0.1667, 0.6677, 0.5624], ["Ga", 0.3336, 0.0007, 0.5638], ["Ga", 0.1667, 0.1659, 0.563], ["Ga", 0.3333, 0.501, 0.5626], ["Ga", 0.4998, 0.834, 0.563], ["Ga", 0.5, 0.3334, 0.5638], ["Ga", 0.6656, 0.6669, 0.5629], ["Ga", 0.8327, 0.9996, 0.5628], ["Ga", 0.6666, 0.1657, 0.5627], ["Ga", 0.8322, 0.5, 0.5627], ["Ga", 0.9994, 0.833, 0.5629], ["Ga", 0.0004, 0.3341, 0.5621], ["N", 0.0, 0.5, 0.5487], ["N", 0.1667, 0.8333, 0.5487], ["N", 0.0, 0.0, 0.5487], ["N", 0.1667, 0.3333, 0.5487], ["N", 0.3333, 0.6667, 0.5487], ["N", 0.3333, 0.1667, 0.5487], ["N", 0.5, 0.5, 0.5487], ["N", 0.6667, 0.8333, 0.5487], ["N", 0.5, 0.0, 0.5487], ["N", 0.6667, 0.3333, 0.5487], ["N", 0.8333, 0.6667, 0.5487], ["N", 0.8333, 0.1667, 0.5487], ["Ga", 0.0, 0.5, 0.5054], ["Ga", 0.1667, 0.8333, 0.5054], ["Ga", 0.0, 0.0, 0.5054], ["Ga", 0.1667, 0.3333, 0.5054], ["Ga", 0.3333, 0.6667, 0.5054], ["Ga", 0.3333, 0.1667, 0.5054], ["Ga", 0.5, 0.5, 0.5054], ["Ga", 0.6667, 0.8333, 0.5054], ["Ga", 0.5, 0.0, 0.5054], ["Ga", 0.6667, 0.3333, 0.5054], ["Ga", 0.8333, 0.6667, 0.5054], ["Ga", 0.8333, 0.1667, 0.5054], ["N", 0.1667, 0.6667, 0.4913], ["N", 0.3333, 1.0, 0.4913], ["N", 0.1667, 0.1667, 0.4913], ["N", 0.3333, 0.5, 0.4913], ["N", 0.5, 0.8333, 0.4913], ["N", 0.5, 0.3333, 0.4913], ["N", 0.6667, 0.6667, 0.4913], ["N", 0.8333, 1.0, 0.4913], ["N", 0.6667, 0.1667, 0.4913], ["N", 0.8333, 0.5, 0.4913], ["N", 0.0, 0.8333, 0.4913], ["N", 1.0, 0.3333, 0.4913], ["Ga", 0.1667, 0.6667, 0.448], ["Ga", 0.3333, 1.0, 0.448], ["Ga", 0.1667, 0.1667, 0.448], ["Ga", 0.3333, 0.5, 0.448], ["Ga", 0.5, 0.8333, 0.448], ["Ga", 0.5, 0.3333, 0.448], ["Ga", 0.6667, 0.6667, 0.448], ["Ga", 0.8333, 1.0, 0.448], ["Ga", 0.6667, 0.1667, 0.448], ["Ga", 0.8333, 0.5, 0.448], ["Ga", 0.0, 0.8333, 0.448], ["Ga", 1.0, 0.3333, 0.448], ["N", 0.0, 0.5, 0.4339], ["N", 0.1667, 0.8333, 0.4339], ["N", 0.0, 0.0, 0.4339], ["N", 0.1667, 0.3333, 0.4339], ["N", 0.3333, 0.6667, 0.4339], ["N", 0.3333, 0.1667, 0.4339], ["N", 0.5, 0.5, 0.4339], ["N", 0.6667, 0.8333, 0.4339], ["N", 0.5, 0.0, 0.4339], ["N", 0.6667, 0.3333, 0.4339], ["N", 0.8333, 0.6667, 0.4339], ["N", 0.8333, 0.1667, 0.4339], ["Ga", 0.0, 0.5, 0.3906], ["Ga", 0.1667, 0.8333, 0.3906], ["Ga", 0.0, 0.0, 0.3906], ["Ga", 0.1667, 0.3333, 0.3906], ["Ga", 0.3333, 0.6667, 0.3906], ["Ga", 0.3333, 0.1667, 0.3906], ["Ga", 0.5, 0.5, 0.3906], ["Ga", 0.6667, 0.8333, 0.3906], ["Ga", 0.5, 0.0, 0.3906], ["Ga", 0.6667, 0.3333, 0.3906], ["Ga", 0.8333, 0.6667, 0.3906], ["Ga", 0.8333, 0.1667, 0.3906], ["N", 0.1667, 0.6667, 0.3764], ["N", 0.3333, 1.0, 0.3764], ["N", 0.1667, 0.1667, 0.3764], ["N", 0.3333, 0.5, 0.3764], ["N", 0.5, 0.8333, 0.3764], ["N", 0.5, 0.3333, 0.3764], ["N", 0.6667, 0.6667, 0.3764], ["N", 0.8333, 1.0, 0.3764], ["N", 0.6667, 0.1667, 0.3764], ["N", 0.8333, 0.5, 0.3764], ["N", 0.0, 0.8333, 0.3764], ["N", 1.0, 0.3333, 0.3764], ["H", 0.3333, 1.0, 0.3539], ["H", 0.1667, 0.1667, 0.3539], ["H", 0.3333, 0.5, 0.3539], ["H", 0.5, 0.8333, 0.3539], ["H", 0.6667, 0.6667, 0.3539], ["H", 0.6667, 0.1667, 0.3539], ["H", 0.8333, 0.5, 0.3539], ["H", 0.0, 0.8333, 0.3539], ["H", 1.0, 0.3333, 0.3539], ["Ga", 0.0082, 0.5068, 0.9989], ["Ga", 0.1723, 0.8388, 0.9991], ["Ga", 0.0069, 0.0079, 0.9988], ["Ga", 0.1724, 0.3371, 0.0091], ["Ga", 0.3401, 0.6691, 0.9984], ["Ga", 0.3388, 0.171, 0.9999], ["Ga", 0.5132, 0.4977, 0.0004], ["Ga", 0.6721, 0.8293, 0.0016], ["Ga", 0.5046, 0.9977, 0.0003], ["Ga", 0.6687, 0.325, 0.9997], ["Ga", 0.8384, 0.6672, 0.0005], ["Ga", 0.8376, 0.1649, 0.0022], ["N", 0.174, 0.6713, 0.0135], ["N", 0.3385, 0.0032, 0.0136], ["N", 0.1724, 0.1699, 0.0152], ["N", 0.3431, 0.5027, 0.0135], ["N", 0.5035, 0.8313, 0.0145], ["N", 0.5059, 0.3307, 0.0151], ["N", 0.6732, 0.665, 0.0157], ["N", 0.8393, 0.999, 0.0149], ["N", 0.6704, 0.1631, 0.0153], ["N", 0.837, 0.4967, 0.0132], ["N", 0.0053, 0.8385, 0.0134], ["N", 0.0049, 0.338, 0.0146], ["Ga", 0.1678, 0.6677, 0.0568], ["Ga", 0.3341, 0.0001, 0.057], ["Ga", 0.1671, 0.1645, 0.0586], ["Ga", 0.3373, 0.5034, 0.058], ["Ga", 0.5004, 0.8334, 0.0574], ["Ga", 0.501, 0.3329, 0.0576], ["Ga", 0.668, 0.6667, 0.058], ["Ga", 0.8341, 0.9993, 0.0577], ["Ga", 0.6663, 0.1662, 0.0578], ["Ga", 0.8333, 0.4993, 0.0568], ["Ga", 0.0007, 0.8339, 0.0568], ["Ga", 0.9985, 0.3342, 0.0585], ["N", 0.0, 0.5, 0.0716], ["N", 0.1667, 0.8333, 0.0716], ["N", 0.0, 0.0, 0.0716], ["N", 0.1667, 0.3333, 0.0716], ["N", 0.3333, 0.6667, 0.0716], ["N", 0.3333, 0.1667, 0.0716], ["N", 0.5, 0.5, 0.0716], ["N", 0.6667, 0.8333, 0.0716], ["N", 0.5, 0.0, 0.0716], ["N", 0.6667, 0.3333, 0.0716], ["N", 0.8333, 0.6667, 0.0716], ["N", 0.8333, 0.1667, 0.0716], ["Ga", 0.0, 0.5, 0.1148], ["Ga", 0.1667, 0.8333, 0.1148], ["Ga", 0.0, 0.0, 0.1148], ["Ga", 0.1667, 0.3333, 0.1148], ["Ga", 0.3333, 0.6667, 0.1148], ["Ga", 0.3333, 0.1667, 0.1148], ["Ga", 0.5, 0.5, 0.1148], ["Ga", 0.6667, 0.8333, 0.1148], ["Ga", 0.5, 0.0, 0.1148], ["Ga", 0.6667, 0.3333, 0.1148], ["Ga", 0.8333, 0.6667, 0.1148], ["Ga", 0.8333, 0.1667, 0.1148], ["N", 0.1667, 0.6667, 0.129], ["N", 0.3333, 1.0, 0.129], ["N", 0.1667, 0.1667, 0.129], ["N", 0.3333, 0.5, 0.129], ["N", 0.5, 0.8333, 0.129], ["N", 0.5, 0.3333, 0.129], ["N", 0.6667, 0.6667, 0.129], ["N", 0.8333, 1.0, 0.129], ["N", 0.6667, 0.1667, 0.129], ["N", 0.8333, 0.5, 0.129], ["N", 0.0, 0.8333, 0.129], ["N", 1.0, 0.3333, 0.129], ["Ga", 0.1667, 0.6667, 0.1722], ["Ga", 0.3333, 1.0, 0.1722], ["Ga", 0.1667, 0.1667, 0.1722], ["Ga", 0.3333, 0.5, 0.1722], ["Ga", 0.5, 0.8333, 0.1722], ["Ga", 0.5, 0.3333, 0.1722], ["Ga", 0.6667, 0.6667, 0.1722], ["Ga", 0.8333, 1.0, 0.1722], ["Ga", 0.6667, 0.1667, 0.1722], ["Ga", 0.8333, 0.5, 0.1722], ["Ga", 0.0, 0.8333, 0.1722], ["Ga", 1.0, 0.3333, 0.1722], ["N", 0.0, 0.5, 0.1864], ["N", 0.1667, 0.8333, 0.1864], ["N", 0.0, 0.0, 0.1864], ["N", 0.1667, 0.3333, 0.1864], ["N", 0.3333, 0.6667, 0.1864], ["N", 0.3333, 0.1667, 0.1864], ["N", 0.5, 0.5, 0.1864], ["N", 0.6667, 0.8333, 0.1864], ["N", 0.5, 0.0, 0.1864], ["N", 0.6667, 0.3333, 0.1864], ["N", 0.8333, 0.6667, 0.1864], ["N", 0.8333, 0.1667, 0.1864], ["Ga", 0.0, 0.5, 0.2297], ["Ga", 0.1667, 0.8333, 0.2297], ["Ga", 0.0, 0.0, 0.2297], ["Ga", 0.1667, 0.3333, 0.2297], ["Ga", 0.3333, 0.6667, 0.2297], ["Ga", 0.3333, 0.1667, 0.2297], ["Ga", 0.5, 0.5, 0.2297], ["Ga", 0.6667, 0.8333, 0.2297], ["Ga", 0.5, 0.0, 0.2297], ["Ga", 0.6667, 0.3333, 0.2297], ["Ga", 0.8333, 0.6667, 0.2297], ["Ga", 0.8333, 0.1667, 0.2297], ["N", 0.1667, 0.6667, 0.2438], ["N", 0.3333, 1.0, 0.2438], ["N", 0.1667, 0.1667, 0.2438], ["N", 0.3333, 0.5, 0.2438], ["N", 0.5, 0.8333, 0.2438], ["N", 0.5, 0.3333, 0.2438], ["N", 0.6667, 0.6667, 0.2438], ["N", 0.8333, 1.0, 0.2438], ["N", 0.6667, 0.1667, 0.2438], ["N", 0.8333, 0.5, 0.2438], ["N", 0.0, 0.8333, 0.2438], ["N", 1.0, 0.3333, 0.2438], ["H", 0.3333, 1.0, 0.2664], ["H", 0.1667, 0.1667, 0.2664], ["H", 0.3333, 0.5, 0.2664], ["H", 0.5, 0.8333, 0.2664], ["H", 0.6667, 0.6667, 0.2664], ["H", 0.6667, 0.1667, 0.2664], ["H", 0.8333, 0.5, 0.2664], ["H", 0.0, 0.8333, 0.2664], ["H", 1.0, 0.3333, 0.2664], ["O", 0.043, 0.4465, 0.7689], ["Y", 0.2403, 0.6149, 0.7464], ["O", 0.998, 0.5242, 0.6585], ["Lu", 0.1444, 0.0173, 0.6876], ["O", 0.6662, 0.3484, 0.7669], ["Lu", 0.4617, 0.6646, 0.6859], ["O", 0.2562, 0.4781, 0.8277], ["O", 0.0456, 0.7542, 0.9005], ["O", 0.6578, 0.2963, 0.9591], ["O", 0.8498, 0.4381, 0.9032], ["O", 0.4839, 0.3516, 0.72], ["O", 0.9771, 0.8406, 0.7111], ["Y", 0.7264, 0.7873, 0.8759], ["O", 0.0603, 0.5822, 0.8345], ["O", 0.1728, 0.338, 0.6586], ["O", 0.0824, 0.3049, 0.9011], ["Lu", 0.919, 0.1274, 0.8709], ["Lu", 0.8056, 0.8553, 0.6905], ["O", 0.7039, 0.437, 0.8498], ["O", 0.1513, 0.8423, 0.6623], ["O", 0.8555, 0.6663, 0.9599], ["Y", 0.7056, 0.2476, 0.8726], ["O", 0.6873, 0.8476, 0.7932], ["O", 0.5033, 0.6276, 0.8603], ["O", 0.0772, 0.1057, 0.8484], ["Y", 0.93, 0.3271, 0.9302], ["O", 0.3411, 0.658, 0.9575], ["O", 0.0462, 0.2099, 0.7884], ["Lu", 0.2276, 0.7717, 0.8189], ["O", 0.5486, 0.2912, 0.9005], ["O", 0.0388, 0.9333, 0.7879], ["O", 0.6051, 0.5495, 0.799], ["O", 0.8799, 0.1991, 0.6592], ["Y", 0.9719, 0.1821, 0.7427], ["Lu", 0.0696, 0.9311, 0.8698], ["Y", 0.7147, 0.1381, 0.6867], ["O", 0.3416, 0.1925, 0.9596], ["O", 0.042, 0.0409, 0.9588], ["Y", 0.4673, 0.1509, 0.749], ["O", 0.8682, 0.654, 0.7678], ["Lu", 0.3017, 0.3319, 0.6931], ["Y", 0.2045, 0.2107, 0.9267], ["O", 0.2852, 0.9857, 0.7206], ["O", 0.282, 0.6679, 0.8928], ["O", 0.4311, 0.6464, 0.7669], ["O", 0.7933, 0.6543, 0.6608], ["Y", 0.6267, 0.4403, 0.68], ["O", 0.7791, 0.0034, 0.7202], ["Lu", 0.4638, 0.1308, 0.9343], ["Y", 0.086, 0.8296, 0.751], ["Lu", 0.5929, 0.8513, 0.7483], ["O", 0.4374, 0.8188, 0.8266], ["O", 0.3991, 0.2898, 0.8431], ["Y", 0.9168, 0.5881, 0.8656], ["O", 0.7814, 0.523, 0.7136], ["O", 0.0738, 0.639, 0.7221], ["O", 0.2528, 0.4874, 0.7093], ["Lu", 0.5044, 0.6328, 0.9349], ["O", 0.3738, 0.187, 0.7852], ["O", 0.8491, 0.162, 0.9624], ["O", 0.5769, 0.0287, 0.7667], ["O", 0.1722, 0.8461, 0.958], ["Lu", 0.3882, 0.1106, 0.8635], ["O", 0.4232, 0.794, 0.7175], ["O", 0.2285, 0.9399, 0.841], ["O", 0.4742, 0.4976, 0.6625], ["O", 0.5906, 0.8191, 0.9078], ["Lu", 0.6276, 0.0033, 0.8119], ["O", 0.5492, 0.5021, 0.961], ["Lu", 0.0485, 0.3866, 0.8123], ["O", 0.8843, 0.2658, 0.8441], ["O", 0.2429, 0.0733, 0.9009], ["Lu", 0.2585, 0.4818, 0.8752], ["Lu", 0.569, 0.3365, 0.8102], ["O", 0.7051, 0.9598, 0.8544], ["Lu", 0.4693, 0.6312, 0.8113], ["O", 0.9738, 0.9792, 0.6603], ["Lu", 0.3338, 0.868, 0.686], ["Lu", 0.6819, 0.9892, 0.9385], ["Lu", 0.1875, 0.6917, 0.9332], ["Lu", 0.1736, 0.135, 0.8058], ["O", 0.89, 0.3032, 0.7174], ["O", 0.7816, 0.1466, 0.904], ["O", 0.8812, 0.7616, 0.8469], ["Lu", 0.966, 0.6649, 0.6852], ["O", 0.4815, 0.0217, 0.893], ["O", 0.6679, 0.8147, 0.9616], ["O", 0.511, 0.0085, 0.6631], ["O", 0.632, 0.6988, 0.7194], ["Y", 0.6345, 0.5357, 0.7489], ["Lu", 0.0522, 0.3996, 0.6821], ["Lu", 0.9915, 0.8491, 0.9368], ["O", 0.3224, 0.1798, 0.6639], ["O", 0.3196, 0.6938, 0.66], ["Lu", 0.7129, 0.4836, 0.9353], ["O", 0.9205, 0.9453, 0.8995], ["O", 0.6793, 0.6097, 0.9044], ["Lu", 0.8814, 0.4655, 0.747], ["O", 0.5649, 0.146, 0.8336], ["O", 0.6408, 0.8257, 0.6615], ["O", 0.3684, 0.4291, 0.907], ["O", 0.6795, 0.3005, 0.661], ["Lu", 0.474, 0.8426, 0.8745], ["O", 0.1252, 0.1692, 0.7164], ["Lu", 0.5309, 0.4463, 0.8746], ["O", 0.0346, 0.515, 0.9582], ["O", 0.2234, 0.7753, 0.7745], ["O", 0.513, 0.9958, 0.9594], ["Lu", 0.834, 0.7718, 0.8005]]}, "structure_after_r2scan": {"lattice_angstrom": [[9.567, 5.524, 0.0], [-9.567, 5.524, 0.0], [0.0, 0.0, 45.236]], "sites_fractional": [["Ga", 0.9966, 0.5044, 0.618], ["Ga", 0.1606, 0.8345, 0.6205], ["Ga", 0.9936, 0.9986, 0.6206], ["Ga", 0.1648, 0.333, 0.6184], ["Ga", 0.3269, 0.6706, 0.6195], ["Ga", 0.3292, 0.1686, 0.623], ["Ga", 0.4921, 0.5016, 0.6203], ["Ga", 0.6602, 0.8346, 0.6207], ["Ga", 0.4993, 0.0011, 0.6214], ["Ga", 0.6681, 0.3254, 0.6203], ["Ga", 0.8233, 0.6657, 0.6199], ["Ga", 0.8398, 0.171, 0.6188], ["N", 0.1628, 0.6715, 0.6051], ["N", 0.3315, 0.0025, 0.6078], ["N", 0.1631, 0.164, 0.606], ["N", 0.3301, 0.504, 0.6055], ["N", 0.496, 0.8354, 0.6058], ["N", 0.4996, 0.3343, 0.6082], ["N", 0.6588, 0.6673, 0.606], ["N", 0.8289, 0.9989, 0.6059], ["N", 0.6669, 0.1622, 0.6056], ["N", 0.8263, 0.4992, 0.6058], ["N", 0.9935, 0.8309, 0.6062], ["N", 0.001, 0.3392, 0.6046], ["Ga", 0.1666, 0.6678, 0.5625], ["Ga", 0.3334, 0.0006, 0.5639], ["Ga", 0.1664, 0.1657, 0.5632], ["Ga", 0.3333, 0.501, 0.5627], ["Ga", 0.4999, 0.8341, 0.5631], ["Ga", 0.4998, 0.3333, 0.5639], ["Ga", 0.6655, 0.6669, 0.563], ["Ga", 0.8327, 0.9994, 0.563], ["Ga", 0.6664, 0.1656, 0.5628], ["Ga", 0.8321, 0.5, 0.5628], ["Ga", 0.9993, 0.833, 0.5631], ["Ga", 0.0003, 0.3341, 0.5622], ["N", 0.0, 0.5, 0.5487], ["N", 0.1667, 0.8333, 0.5487], ["N", 0.0, 0.0, 0.5487], ["N", 0.1667, 0.3333, 0.5487], ["N", 0.3333, 0.6667, 0.5487], ["N", 0.3333, 0.1667, 0.5487], ["N", 0.5, 0.5, 0.5487], ["N", 0.6667, 0.8333, 0.5487], ["N", 0.5, 0.0, 0.5487], ["N", 0.6667, 0.3333, 0.5487], ["N", 0.8333, 0.6667, 0.5487], ["N", 0.8333, 0.1667, 0.5487], ["Ga", 0.0, 0.5, 0.5054], ["Ga", 0.1667, 0.8333, 0.5054], ["Ga", 0.0, 0.0, 0.5054], ["Ga", 0.1667, 0.3333, 0.5054], ["Ga", 0.3333, 0.6667, 0.5054], ["Ga", 0.3333, 0.1667, 0.5054], ["Ga", 0.5, 0.5, 0.5054], ["Ga", 0.6667, 0.8333, 0.5054], ["Ga", 0.5, 0.0, 0.5054], ["Ga", 0.6667, 0.3333, 0.5054], ["Ga", 0.8333, 0.6667, 0.5054], ["Ga", 0.8333, 0.1667, 0.5054], ["N", 0.1667, 0.6667, 0.4913], ["N", 0.3333, 1.0, 0.4913], ["N", 0.1667, 0.1667, 0.4913], ["N", 0.3333, 0.5, 0.4913], ["N", 0.5, 0.8333, 0.4913], ["N", 0.5, 0.3333, 0.4913], ["N", 0.6667, 0.6667, 0.4913], ["N", 0.8333, 1.0, 0.4913], ["N", 0.6667, 0.1667, 0.4913], ["N", 0.8333, 0.5, 0.4913], ["N", 0.0, 0.8333, 0.4913], ["N", 1.0, 0.3333, 0.4913], ["Ga", 0.1667, 0.6667, 0.448], ["Ga", 0.3333, 1.0, 0.448], ["Ga", 0.1667, 0.1667, 0.448], ["Ga", 0.3333, 0.5, 0.448], ["Ga", 0.5, 0.8333, 0.448], ["Ga", 0.5, 0.3333, 0.448], ["Ga", 0.6667, 0.6667, 0.448], ["Ga", 0.8333, 1.0, 0.448], ["Ga", 0.6667, 0.1667, 0.448], ["Ga", 0.8333, 0.5, 0.448], ["Ga", 0.0, 0.8333, 0.448], ["Ga", 1.0, 0.3333, 0.448], ["N", 0.0, 0.5, 0.4339], ["N", 0.1667, 0.8333, 0.4339], ["N", 0.0, 0.0, 0.4339], ["N", 0.1667, 0.3333, 0.4339], ["N", 0.3333, 0.6667, 0.4339], ["N", 0.3333, 0.1667, 0.4339], ["N", 0.5, 0.5, 0.4339], ["N", 0.6667, 0.8333, 0.4339], ["N", 0.5, 0.0, 0.4339], ["N", 0.6667, 0.3333, 0.4339], ["N", 0.8333, 0.6667, 0.4339], ["N", 0.8333, 0.1667, 0.4339], ["Ga", 0.0, 0.5, 0.3906], ["Ga", 0.1667, 0.8333, 0.3906], ["Ga", 0.0, 0.0, 0.3906], ["Ga", 0.1667, 0.3333, 0.3906], ["Ga", 0.3333, 0.6667, 0.3906], ["Ga", 0.3333, 0.1667, 0.3906], ["Ga", 0.5, 0.5, 0.3906], ["Ga", 0.6667, 0.8333, 0.3906], ["Ga", 0.5, 0.0, 0.3906], ["Ga", 0.6667, 0.3333, 0.3906], ["Ga", 0.8333, 0.6667, 0.3906], ["Ga", 0.8333, 0.1667, 0.3906], ["N", 0.1667, 0.6667, 0.3764], ["N", 0.3333, 1.0, 0.3764], ["N", 0.1667, 0.1667, 0.3764], ["N", 0.3333, 0.5, 0.3764], ["N", 0.5, 0.8333, 0.3764], ["N", 0.5, 0.3333, 0.3764], ["N", 0.6667, 0.6667, 0.3764], ["N", 0.8333, 1.0, 0.3764], ["N", 0.6667, 0.1667, 0.3764], ["N", 0.8333, 0.5, 0.3764], ["N", 0.0, 0.8333, 0.3764], ["N", 1.0, 0.3333, 0.3764], ["H", 0.3333, 1.0, 0.3539], ["H", 0.1667, 0.1667, 0.3539], ["H", 0.3333, 0.5, 0.3539], ["H", 0.5, 0.8333, 0.3539], ["H", 0.6667, 0.6667, 0.3539], ["H", 0.6667, 0.1667, 0.3539], ["H", 0.8333, 0.5, 0.3539], ["H", 0.0, 0.8333, 0.3539], ["H", 1.0, 0.3333, 0.3539], ["Ga", 0.0052, 0.504, 0.9982], ["Ga", 0.1707, 0.8379, 0.9986], ["Ga", 0.0046, 0.0067, 0.9985], ["Ga", 0.1709, 0.3357, 0.0085], ["Ga", 0.3373, 0.6678, 0.9979], ["Ga", 0.3366, 0.1705, 0.9993], ["Ga", 0.5116, 0.4963, 0.0004], ["Ga", 0.6701, 0.8276, 0.0012], ["Ga", 0.5033, 0.9964, 0.9997], ["Ga", 0.6649, 0.3221, 0.9997], ["Ga", 0.8359, 0.6646, 0.0003], ["Ga", 0.8354, 0.1634, 0.0015], ["N", 0.1711, 0.6695, 0.0131], ["N", 0.3373, 0.0025, 0.0132], ["N", 0.1703, 0.1682, 0.015], ["N", 0.3416, 0.5021, 0.0133], ["N", 0.5015, 0.8299, 0.0143], ["N", 0.5033, 0.3291, 0.0152], ["N", 0.6718, 0.6638, 0.0157], ["N", 0.8373, 0.998, 0.0147], ["N", 0.6688, 0.1611, 0.0152], ["N", 0.8347, 0.4945, 0.0131], ["N", 0.0035, 0.8369, 0.0131], ["N", 0.0031, 0.3364, 0.0143], ["Ga", 0.1674, 0.6676, 0.0565], ["Ga", 0.334, 0.0001, 0.0566], ["Ga", 0.167, 0.1644, 0.0583], ["Ga", 0.3371, 0.5033, 0.0578], ["Ga", 0.5001, 0.8333, 0.0571], ["Ga", 0.5006, 0.3326, 0.0575], ["Ga", 0.6679, 0.6667, 0.0579], ["Ga", 0.8339, 0.9992, 0.0574], ["Ga", 0.666, 0.1658, 0.0576], ["Ga", 0.833, 0.499, 0.0566], ["Ga", 0.0004, 0.8338, 0.0566], ["Ga", 0.9982, 0.3341, 0.0581], ["N", 0.0, 0.5, 0.0716], ["N", 0.1667, 0.8333, 0.0716], ["N", 0.0, 0.0, 0.0716], ["N", 0.1667, 0.3333, 0.0716], ["N", 0.3333, 0.6667, 0.0716], ["N", 0.3333, 0.1667, 0.0716], ["N", 0.5, 0.5, 0.0716], ["N", 0.6667, 0.8333, 0.0716], ["N", 0.5, 0.0, 0.0716], ["N", 0.6667, 0.3333, 0.0716], ["N", 0.8333, 0.6667, 0.0716], ["N", 0.8333, 0.1667, 0.0716], ["Ga", 0.0, 0.5, 0.1148], ["Ga", 0.1667, 0.8333, 0.1148], ["Ga", 0.0, 0.0, 0.1148], ["Ga", 0.1667, 0.3333, 0.1148], ["Ga", 0.3333, 0.6667, 0.1148], ["Ga", 0.3333, 0.1667, 0.1148], ["Ga", 0.5, 0.5, 0.1148], ["Ga", 0.6667, 0.8333, 0.1148], ["Ga", 0.5, 0.0, 0.1148], ["Ga", 0.6667, 0.3333, 0.1148], ["Ga", 0.8333, 0.6667, 0.1148], ["Ga", 0.8333, 0.1667, 0.1148], ["N", 0.1667, 0.6667, 0.129], ["N", 0.3333, 1.0, 0.129], ["N", 0.1667, 0.1667, 0.129], ["N", 0.3333, 0.5, 0.129], ["N", 0.5, 0.8333, 0.129], ["N", 0.5, 0.3333, 0.129], ["N", 0.6667, 0.6667, 0.129], ["N", 0.8333, 1.0, 0.129], ["N", 0.6667, 0.1667, 0.129], ["N", 0.8333, 0.5, 0.129], ["N", 0.0, 0.8333, 0.129], ["N", 1.0, 0.3333, 0.129], ["Ga", 0.1667, 0.6667, 0.1722], ["Ga", 0.3333, 1.0, 0.1722], ["Ga", 0.1667, 0.1667, 0.1722], ["Ga", 0.3333, 0.5, 0.1722], ["Ga", 0.5, 0.8333, 0.1722], ["Ga", 0.5, 0.3333, 0.1722], ["Ga", 0.6667, 0.6667, 0.1722], ["Ga", 0.8333, 1.0, 0.1722], ["Ga", 0.6667, 0.1667, 0.1722], ["Ga", 0.8333, 0.5, 0.1722], ["Ga", 0.0, 0.8333, 0.1722], ["Ga", 1.0, 0.3333, 0.1722], ["N", 0.0, 0.5, 0.1864], ["N", 0.1667, 0.8333, 0.1864], ["N", 0.0, 0.0, 0.1864], ["N", 0.1667, 0.3333, 0.1864], ["N", 0.3333, 0.6667, 0.1864], ["N", 0.3333, 0.1667, 0.1864], ["N", 0.5, 0.5, 0.1864], ["N", 0.6667, 0.8333, 0.1864], ["N", 0.5, 0.0, 0.1864], ["N", 0.6667, 0.3333, 0.1864], ["N", 0.8333, 0.6667, 0.1864], ["N", 0.8333, 0.1667, 0.1864], ["Ga", 0.0, 0.5, 0.2297], ["Ga", 0.1667, 0.8333, 0.2297], ["Ga", 0.0, 0.0, 0.2297], ["Ga", 0.1667, 0.3333, 0.2297], ["Ga", 0.3333, 0.6667, 0.2297], ["Ga", 0.3333, 0.1667, 0.2297], ["Ga", 0.5, 0.5, 0.2297], ["Ga", 0.6667, 0.8333, 0.2297], ["Ga", 0.5, 0.0, 0.2297], ["Ga", 0.6667, 0.3333, 0.2297], ["Ga", 0.8333, 0.6667, 0.2297], ["Ga", 0.8333, 0.1667, 0.2297], ["N", 0.1667, 0.6667, 0.2438], ["N", 0.3333, 1.0, 0.2438], ["N", 0.1667, 0.1667, 0.2438], ["N", 0.3333, 0.5, 0.2438], ["N", 0.5, 0.8333, 0.2438], ["N", 0.5, 0.3333, 0.2438], ["N", 0.6667, 0.6667, 0.2438], ["N", 0.8333, 1.0, 0.2438], ["N", 0.6667, 0.1667, 0.2438], ["N", 0.8333, 0.5, 0.2438], ["N", 0.0, 0.8333, 0.2438], ["N", 1.0, 0.3333, 0.2438], ["H", 0.3333, 1.0, 0.2664], ["H", 0.1667, 0.1667, 0.2664], ["H", 0.3333, 0.5, 0.2664], ["H", 0.5, 0.8333, 0.2664], ["H", 0.6667, 0.6667, 0.2664], ["H", 0.6667, 0.1667, 0.2664], ["H", 0.8333, 0.5, 0.2664], ["H", 0.0, 0.8333, 0.2664], ["H", 1.0, 0.3333, 0.2664], ["O", 0.0317, 0.4247, 0.7672], ["Y", 0.2374, 0.6062, 0.7468], ["O", 0.9978, 0.5222, 0.6584], ["Lu", 0.142, 0.0141, 0.6887], ["O", 0.6594, 0.3433, 0.7669], ["Lu", 0.4612, 0.6633, 0.6861], ["O", 0.246, 0.5036, 0.826], ["O", 0.0348, 0.7428, 0.9014], ["O", 0.6447, 0.2869, 0.9595], ["O", 0.8415, 0.4252, 0.9029], ["O", 0.48, 0.3484, 0.7197], ["O", 0.9753, 0.836, 0.7118], ["Y", 0.7166, 0.7736, 0.8762], ["O", 0.0267, 0.5529, 0.8346], ["O", 0.1701, 0.3379, 0.6582], ["O", 0.0749, 0.2978, 0.8975], ["Lu", 0.9095, 0.1125, 0.8694], ["Lu", 0.8047, 0.853, 0.6911], ["O", 0.6902, 0.4239, 0.8503], ["O", 0.1492, 0.8398, 0.6624], ["O", 0.8501, 0.6592, 0.9599], ["Y", 0.693, 0.2356, 0.8728], ["O", 0.686, 0.8445, 0.7929], ["O", 0.4913, 0.6118, 0.8601], ["O", 0.0684, 0.0888, 0.8477], ["Y", 0.9286, 0.3197, 0.9286], ["O", 0.3333, 0.6525, 0.9571], ["O", 0.0531, 0.2088, 0.7882], ["Lu", 0.2179, 0.7351, 0.8214], ["O", 0.5426, 0.2841, 0.9016], ["O", 0.0334, 0.9252, 0.7874], ["O", 0.6036, 0.5469, 0.7992], ["O", 0.8766, 0.1977, 0.6588], ["Y", 0.9695, 0.1838, 0.7432], ["Lu", 0.0614, 0.916, 0.8697], ["Y", 0.7121, 0.1328, 0.6866], ["O", 0.3321, 0.1885, 0.9591], ["O", 0.035, 0.0368, 0.9583], ["Y", 0.4654, 0.1452, 0.7492], ["O", 0.8634, 0.6463, 0.7676], ["Lu", 0.2987, 0.33, 0.693], ["Y", 0.1972, 0.2031, 0.9253], ["O", 0.2821, 0.9798, 0.7214], ["O", 0.2713, 0.6642, 0.8911], ["O", 0.4314, 0.6395, 0.7662], ["O", 0.7924, 0.6508, 0.6607], ["Y", 0.6237, 0.4375, 0.68], ["O", 0.7773, 0.0007, 0.7203], ["Lu", 0.4507, 0.1205, 0.9341], ["Y", 0.0842, 0.82, 0.752], ["Lu", 0.5932, 0.8504, 0.7487], ["O", 0.4412, 0.8183, 0.8264], ["O", 0.3848, 0.2759, 0.8428], ["Y", 0.8992, 0.5771, 0.8663], ["O", 0.7773, 0.518, 0.7136], ["O", 0.0702, 0.6316, 0.7226], ["O", 0.2514, 0.4863, 0.7088], ["Lu", 0.4944, 0.624, 0.9353], ["O", 0.3695, 0.1803, 0.7849], ["O", 0.8441, 0.1585, 0.9616], ["O", 0.5805, 0.0286, 0.7673], ["O", 0.1688, 0.8439, 0.9575], ["Lu", 0.3759, 0.0924, 0.8616], ["O", 0.42, 0.7908, 0.7182], ["O", 0.2182, 0.9088, 0.8426], ["O", 0.4719, 0.4961, 0.6623], ["O", 0.5809, 0.8072, 0.9077], ["Lu", 0.6383, 0.0119, 0.8131], ["O", 0.5452, 0.4977, 0.9611], ["Lu", 0.0327, 0.3732, 0.8115], ["O", 0.8503, 0.221, 0.8377], ["O", 0.2371, 0.063, 0.9007], ["Lu", 0.256, 0.4818, 0.8739], ["Lu", 0.5617, 0.331, 0.8101], ["O", 0.6952, 0.9426, 0.8551], ["Lu", 0.4717, 0.6369, 0.8109], ["O", 0.9728, 0.9767, 0.6605], ["Lu", 0.3317, 0.8647, 0.6862], ["Lu", 0.6767, 0.9829, 0.9378], ["Lu", 0.1762, 0.6864, 0.9322], ["Lu", 0.1691, 0.1248, 0.8056], ["O", 0.8813, 0.2976, 0.7167], ["O", 0.7789, 0.1392, 0.9029], ["O", 0.8722, 0.7522, 0.8468], ["Lu", 0.9637, 0.6607, 0.6858], ["O", 0.4811, 0.0196, 0.8923], ["O", 0.6651, 0.8105, 0.9614], ["O", 0.5077, 0.0067, 0.663], ["O", 0.63, 0.6958, 0.7189], ["Y", 0.6275, 0.532, 0.7488], ["Lu", 0.0474, 0.3954, 0.6823], ["Lu", 0.9818, 0.8431, 0.9368], ["O", 0.3169, 0.1761, 0.6638], ["O", 0.3212, 0.6946, 0.6597], ["Lu", 0.7061, 0.4734, 0.9354], ["O", 0.9121, 0.9355, 0.899], ["O", 0.6744, 0.5964, 0.9036], ["Lu", 0.8731, 0.4587, 0.7472], ["O", 0.5548, 0.1393, 0.8333], ["O", 0.6415, 0.8262, 0.6615], ["O", 0.3585, 0.4234, 0.9076], ["O", 0.676, 0.2979, 0.6609], ["Lu", 0.47, 0.8385, 0.8742], ["O", 0.1193, 0.1692, 0.7157], ["Lu", 0.5173, 0.4306, 0.8752], ["O", 0.0274, 0.5075, 0.9573], ["O", 0.2076, 0.751, 0.7772], ["O", 0.5081, 0.9894, 0.9589], ["Lu", 0.8289, 0.7639, 0.8003]]}, "definitions": "The barrier for holes is the channel's valence edge less the insulator's, and that for electrons is the insulator's conduction edge less the channel's. By our own rule, the glass's valence edge passes over one filled level for every 20 anions, which in oxides usually puts it 0.2 to 0.7 eV under the highest, and with nitrogen can put it further. Its conduction edge passes over up to as many empty levels that are spread over fewer than ten atoms.", "run_times": ["r²SCAN and HSE06 on the channel's crystal (4 atoms): 11 s on 16 vCPUs (Intel Xeon).", "melt, quench and vibrations of the glass with PET-MAD, 6 runs (100 atoms): 1,653 to 2,223 s each on 4 vCPUs (AMD EPYC).", "r²SCAN relaxation of the glass in the DFT code, 6 runs (100 atoms): 306 to 898 s each on 16 vCPUs (AMD EPYC, Intel Xeon).", "levels of the glass in the DFT code, once with HSE06 and twice with dielectric-dependent PBE0, 6 runs (100 atoms): 467 to 978 s each on 16 vCPUs (AMD EPYC, Intel Xeon).", "melt and quench of the insulator on the channel with PET-MAD, 10 runs (277 atoms): 701 to 1,663 s each on 16 vCPUs (AMD EPYC, Intel Xeon).", "r²SCAN relaxation of the stack in the DFT code, 10 runs (367 atoms): 334 to 920 s each on 16 vCPUs (AMD EPYC, Intel Xeon)."]}